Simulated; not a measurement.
{"formula": "Zr3Ga5", "space_group": "Cmcm", "property": "orbital make-up of the electronic states", "method": {"name": "r²SCAN, with Löwdin's projections of the states", "program": "our DFT code", "known_error": "In our tests on 61 crystals, our DFT code and VASP agreed within 0.05 eV on a centre and 1 point on a share nine times in ten, but another choice of orbitals often changes a share by 10 to 60% of itself, and typically moves a centre by 0.1 eV, or by 0.3 for an early metal's d and 0.7 for a metal's p."}, "notes": ["Our DFT code projects the states on free atoms' orbitals, made orthogonal by Löwdin's method, and our own script averages over energy, so counts and shares are approximate.", "A shell's centre is the mean energy of the middle 80% of its filled states, over all its element's atoms, and its marks are the means around their 10% and 90% points. Its count includes its share of the bonds, so a formally empty shell has one too.", "Energies are from the Fermi level, and states are counted down to −17 eV. A shell may have gaps between its marks, so its centre is a mean and needn't be a level. Weight in a distant band can pull a mark far out, and the centre too.", "Densities of states are of both spins, and are converged to about 5%, except beside narrow peaks and in dips. Those at the Fermi level are averaged over about 0.1 eV, so beside a steep edge they take in its tail.", "The rest of the states lies in shells that aren't named, such as most elements' outer s, or in no orbital, as between the atoms. Most metals' empty p shells aren't projected on, so their neighbours' counts and shares take in part of that weight."], "structure": {"cell": {"a": 8.86, "b": 7.103, "c": 9.018}, "sites": [["Zr", "4c", 0, 0.1409, 0.25], ["Zr", "8e", 0.2957, 0, 0], ["Ga", "4c", 0, 0.5215, 0.25], ["Ga", "8f", 0, 0.1822, 0.5511], ["Ga", "8g", 0.2078, 0.7887, 0.25]], "relaxed_in": "r²SCAN", "starting_structure": "a calculated one from the Materials Project"}, "values": {"filled_shells": {"Zr 4d": {"electrons_per_atom": 3.2, "centre_eV": -2.12, "lower_mark_eV": -5.9, "upper_mark_eV": -0.4}, "Ga 4s": {"electrons_per_atom": 1.0, "centre_eV": -6.84, "lower_mark_eV": -10.2, "upper_mark_eV": -3.2}, "Ga 4p": {"electrons_per_atom": 2.2, "centre_eV": -3.37, "lower_mark_eV": -8.0, "upper_mark_eV": -1.0}}, "states_at_the_fermi_level_per_eV_per_atom": 0.34, "mean_states_per_eV_per_atom_in_ranges_from_the_fermi_level": {"−1.5 to 0 eV": 0.51, "−0.3 to 0 eV": 0.43, "0 to 0.3 eV": 0.3, "0 to 1.5 eV": 0.42}, "shares_at_the_fermi_level_percent": {"Zr 4d": 69, "Ga 4p": 26, "Ga 4s": 2, "the rest": 3}, "states_at_the_fermi_level_per_eV_per_atom_of_its_element": {"Zr 4d": 0.63, "Ga 4s": 0.013, "Ga 4p": 0.14}}, "ground_state": {"method": "r²SCAN", "program": "our DFT code", "energy_above_hull_meV_per_atom": 0, "magnetic_order": "none"}, "notes_on_the_results": {"notes": ["Within 1.5 eV of the Fermi level the density of states, per eV and atom and averaged over about 0.1 eV, is highest (0.70) at −1.25 eV. Within 1.5 eV of the Fermi level it is lowest (0.18) at +0.45 eV."]}, "run_times": {"this_property": ["Our DFT code, r²SCAN single point with density of states (16 atoms, 196 k-points, 1,152-point k-mesh for the density of states): 37 s on 16 vCPUs (AMD EPYC)."]}}